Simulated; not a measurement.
{"formula": "Pb2MgSnS5", "space_group": "Cmc2_1", "property": "orbital make-up of the electronic states", "method": {"name": "r²SCAN+rVV10, with Löwdin's projections of the states", "program": "our DFT code", "known_error": "In our tests on 61 crystals, our DFT code and VASP agreed within 0.05 eV on a centre and 1 point on a share nine times in ten, but another choice of orbitals often changes a share by 10 to 60% of itself, and typically moves a centre by 0.1 eV, or by 0.3 for an early metal's d and 0.7 for a metal's p."}, "notes": ["Our DFT code projects the states on free atoms' orbitals, made orthogonal by Löwdin's method, and our own script averages over energy, so counts and shares are approximate.", "A shell's centre is the mean energy of the middle 80% of its filled states, over all its element's atoms, and its marks are the means around their 10% and 90% points. Its count includes its share of the bonds, so a formally empty shell has one too.", "Energies are from the valence-band top, and states are counted down to −17 eV. A shell may have gaps between its marks, so its centre is a mean and needn't be a level. Weight in a distant band can pull a mark far out, and the centre too.", "The shares of the highest filled and the lowest empty state are means over any states that are degenerate with them. Those within 0.3 eV can differ, since a flatter band nearby can outweigh that state.", "The rest of the states lies in shells that aren't named, such as most elements' outer s, or in no orbital, as between the atoms. Most metals' empty p shells aren't projected on, so their neighbours' counts and shares take in part of that weight.", "These states are calculated without spin–orbit coupling, which would split Pb 6p and Sn 5p."], "caution": "The crystal's structure or ground state is in some doubt; see the notes after the results.", "values": {"filled_shells": {"Pb 6s": {"electrons_per_atom": 1.9, "centre_eV": -6.96, "lower_mark_eV": -9.6, "upper_mark_eV": -1.5}, "Pb 6p": {"electrons_per_atom": 1.5, "centre_eV": null, "lower_mark_eV": null, "upper_mark_eV": -1.3}, "Sn 5s": {"electrons_per_atom": 1.2, "centre_eV": -9.01, "lower_mark_eV": -14.3, "upper_mark_eV": -6.0}, "Sn 5p": {"electrons_per_atom": 2.0, "centre_eV": null, "lower_mark_eV": null, "upper_mark_eV": -2.8}, "S 3p": {"electrons_per_atom": 4.8, "centre_eV": -2.54, "lower_mark_eV": -5.4, "upper_mark_eV": -1.0}}, "shares_within_0.3_eV_of_the_valence_band_top_percent": {"S 3p": 74, "Pb 6s": 18, "Pb 6p": 4, "Sn 5p": 1, "the rest": 3}, "shares_within_0.3_eV_of_the_conduction_band_bottom_percent": {"S 3p": 38, "Sn 5s": 32, "Sn 5p": 12, "Pb 6p": 4, "Pb 6s": 1, "the rest": 14}, "shares_of_the_highest_filled_state_percent": {"S 3p": 73, "Pb 6s": 21, "Pb 6p": 3, "Sn 5p": 1, "the rest": 3}, "shares_of_the_lowest_empty_state_percent": {"S 3p": 35, "Sn 5s": 34, "Sn 5p": 15, "Pb 6p": 2, "the rest": 14}}, "structure": {"cell": {"a": 3.858, "b": 17.72, "c": 12.533}, "sites": [["Pb", "4a", 0, 0.1409, 0], ["Pb", "4a", 0, 0.1393, 0.348], ["Mg", "4a", 0, 0.2064, 0.7091], ["Sn", "4a", 0, 0.449, 0.1092], ["S", "4a", 0, 0.0391, 0.7289], ["S", "4a", 0, 0.2948, 0.348], ["S", "4a", 0, 0.317, 0.0674], ["S", "4a", 0, 0.3473, 0.692], ["S", "4a", 0, 0.4807, 0.4511]], "relaxed_in": "r²SCAN+rVV10", "starting_structure": "a calculated one from the Alexandria database"}, "ground_state": {"method": "r²SCAN+rVV10", "program": "our DFT code", "energy_above_hull_meV_per_atom": 49, "magnetic_order": "none"}, "notes_on_the_results": {"notes": ["Part of Pb 6p lies far down, among the s bands, which pull its lower mark down to −12.5 eV, and can pull its centre too, which comes out at −4.16 eV, so neither is given as a value.", "Part of Sn 5p lies far down, among the s bands, which pull its lower mark down to −13.2 eV, and can pull its centre too, which comes out at −6.49 eV, so neither is given as a value.", "The remaining notes are on the crystal's structure and ground state.", "Spin–orbit coupling narrows the gap in r²SCAN+rVV10 little, if at all. In our tests on such compounds of Pb, Bi or Po, that gap was typically 20 to 30% narrower than HSE06's, which may itself be too wide."]}, "run_times": {"this_property": ["Our DFT code, r²SCAN+rVV10 single point with density of states (18 atoms, 192 k-points, 1,125-point k-mesh for the density of states): 3.2 min on 16 vCPUs (Intel Xeon)."]}}